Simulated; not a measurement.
{"what": "The passage of one K atom through monolayer 1H-WSe₂ with one Se vacancy in the upper face.", "series": ["Metals through monolayer 1H-WSe₂ with one Se vacancy in the upper face (the metal changes)", "K through openings in monolayer 1H-WSe₂ (the opening changes)", "K through sheets with one chalcogen vacancy in the upper face (the sheet changes)"], "method": "Plane-wave PAW DFT in our DFT code, with a smooth cutoff about 450 eV, Gaussian smearing of 0.01 eV, a dipole correction and a search for lower electronic states at each minimum and top. Structures, and every value that names no other method, are from r²SCAN+rVV10 on Γ alone, at its own lattice constant. The values of HSE06+rVV10, rev-vdW-DF2, RPBE are single points at those structures, and not their own minima or saddles. HSE06's rVV10 has our DFT code's own fitted damping. RPBE has no dispersion. Each value under energies includes the change that r²SCAN+rVV10 gave on a Γ-centred 3×3 k-mesh. The periodic cell is neutral, with one guest, and the sheet free-standing, with no substrate, metal film or field. Energies are static, with no zero-point or thermal terms, and with collinear spin and no spin–orbit coupling.", "search": "The learned potential PET-MAD-S 1.6 proposed the structures: it dropped the atom on up to ten spots of each face (or of one, where they're alike) and put it at 16 random places in the sheet, all within 2.5 Å of the defect's middle, and relaxed 12 ways through, of which 2 had their minima relaxed in DFT. The minima and tops given here were then relaxed in r²SCAN+rVV10, with every atom free and the cell fixed, the tops by a climbing elastic band. The atom was also dropped into the widest channel in r²SCAN+rVV10 itself. The path is the lowest over all those hops, which may be joined through copies by symmetry. Hops that looked far lower than the highest weren't climbed. No path was tried on which the atom stays behind in place of one of the sheet's, so a lower route may exist.", "lab_check": "The barriers are unchecked, as we found no measured one for a metal's passage through a known opening. Against related measurements, mostly on supported sheets or bulk crystals, r²SCAN+rVV10 missed two of our marks. Taking a top under the free atom's energy plus 0.3 eV as passable, it gave 4 of 5 reported outcomes (3 of them inferred with DFT's help), but not the only one that was blocked, Au at bilayer silica. For K on graphene it gave a binding 46% (0.46 eV) stronger, and a height just over 7% lower, than those on graphite, against marks of 25% and 7%. It met our marks on 6 bond lengths in graphene's holes (1.2% off on average; 4 are EXAFS fits of N-doped carbon powders) and on adatoms' sites and magnetism (5 of 6 right, but not Co's site).", "known_errors": "The search can miss a lower path or minimum. A second one, with other random starts and twice the effort, moved 5 of 58 random cases' barriers by over 0.1 eV: one down by 0.4 eV (53%), and four up by 8 to 14%. Another learned potential led DFT to a barrier over 0.1 eV lower in 2 of 27 (by 4 to 5%), and to such a deeper minimum in 1 of 28 (by 7% of its binding). Cells about twice as large moved 10 barriers by 0.05 eV on average (1.5% of their mean, but 45% of the smallest), and their binding energies by up to 7%, though the cases that depend most on the k-mesh weren't among them. In 4 cases VASP, on the same structures, differed by up to 0.02 eV in the barrier (at most 8%) and up to 0.13 eV in the binding energy (29% of that one).", "definitions": "A minimum counts if the guest has pulled none of the sheet's atoms from its place and lies within 3.3 Å of the defect's axis, or else only where no other was found. A landing is the lowest such one that an atom dropped from that side relaxed into, which can lie within the sheet, or at which the proposed paths stopped at over 2.2 Å from the middle on that side, if the way from there has the same top. A barrier is the path's top over that landing, so it leaves out the energy to get away again afterwards. The binding energy is the free atom's and the empty sheet's, less that of the deepest minimum that counts, which needn't lie on the path. A height is over the sheet's middle plane, as that lies about the atom. The solid metal is bcc K.", "empty_sheet": {"cell": "W27Se53", "unstrained_lattice_constant_A": 3.299, "faces_are_alike": false, "widest_straight_channel_radius_to_the_nuclei_A": 1.81, "cell_moment_muB": {"r²SCAN+rVV10": 0.0, "HSE06+rVV10": 0.0, "rev-vdW-DF2": 0.0, "RPBE": 0.0}, "highest_filled_and_lowest_empty_level_from_the_upper_vacuum_eV": {"r²SCAN+rVV10": [-5.37, -4.03], "HSE06+rVV10": [-5.6, -3.85]}, "about": "This is the lowest form that was found from starts near the plain cut. One whose atoms have hopped to other sites could be lower.", "largest_move_as_the_opening_relaxed_A": 0.21}, "free_atom_moment_muB": {"r²SCAN+rVV10": 1.0, "HSE06+rVV10": 1.0, "rev-vdW-DF2": 1.0, "RPBE": 1.0}, "energies": {"barrier_from_above_eV": {"r²SCAN+rVV10": 8.59, "HSE06+rVV10": 8.48, "rev-vdW-DF2": 8.28, "RPBE": 8.67}, "barrier_from_below_eV": {"r²SCAN+rVV10": 8.05, "HSE06+rVV10": 7.94, "rev-vdW-DF2": 7.75, "RPBE": 8.19}, "binding_energy_eV": {"r²SCAN+rVV10": 2.44, "HSE06+rVV10": 2.45, "rev-vdW-DF2": 2.07, "RPBE": 1.66}, "top_over_the_free_atom_eV": {"r²SCAN+rVV10": 6.15, "HSE06+rVV10": 6.03, "rev-vdW-DF2": 6.21, "RPBE": 7.01}, "deepest_minimum_over_the_solid_metal_eV": {"r²SCAN+rVV10": -1.52}, "top_over_the_solid_metal_eV": {"r²SCAN+rVV10": 7.07}, "deepest_minimum_over_an_adatom_on_the_perfect_sheet_eV": {"r²SCAN+rVV10": -1.22, "HSE06+rVV10": -1.31, "rev-vdW-DF2": -1.18, "RPBE": -1.2}, "top_over_an_adatom_on_the_perfect_sheet_eV": {"r²SCAN+rVV10": 7.37, "HSE06+rVV10": 7.18, "rev-vdW-DF2": 7.1, "RPBE": 7.47}}, "agreement": {"barrier_from_above": "The 4 functionals span 0.39 eV (5% of r²SCAN+rVV10's value), and agree on the sign.", "binding_energy": "The 4 functionals span 0.79 eV (32% of r²SCAN+rVV10's value), and agree on the sign.", "top_over_the_free_atom": "The 4 functionals span 0.98 eV (16% of r²SCAN+rVV10's value), and agree on the sign."}, "rates": {"about": "log₁₀ of the passages a second of an atom at the upper landing, by Arrhenius's law with an assumed, and not calculated, attempt frequency of 10¹³ per second. It leaves out getting away on the far side, and the atom's leaving by easier ways.", "at_100_C": {"r²SCAN+rVV10": -103.0, "HSE06+rVV10": -101.5, "rev-vdW-DF2": -98.8, "RPBE": -104.1, "spread_in_decades": 5.3}, "at_400_C": {"r²SCAN+rVV10": -51.3, "HSE06+rVV10": -50.5, "rev-vdW-DF2": -49.0, "RPBE": -51.9, "spread_in_decades": 2.9}}, "landing_from_above": {"height_A": 3.3, "nearest_neighbours_A": {"Se": [3.48, 3.48], "W": [3.71, 3.75, 3.75]}, "guest_hirshfeld_moment_muB": 0.01, "guest_bader_charge_e": 0.86, "largest_move_of_a_sheet_atom_A": 0.1, "cell_moment_muB": {"r²SCAN+rVV10": 1.0, "HSE06+rVV10": 1.0, "rev-vdW-DF2": 1.0, "RPBE": 1.0}, "highest_filled_and_lowest_empty_level_from_the_upper_vacuum_eV": {"r²SCAN+rVV10": [-4.0, -3.35], "HSE06+rVV10": [-4.29, -3.19]}}, "landing_from_below": {"height_A": -4.21, "nearest_neighbours_A": {"Se": [3.19, 3.19, 3.21]}, "guest_hirshfeld_moment_muB": 0.0, "guest_bader_charge_e": 0.89, "largest_move_of_a_sheet_atom_A": 0.1, "cell_moment_muB": {"r²SCAN+rVV10": 1.0, "HSE06+rVV10": 1.0, "rev-vdW-DF2": 1.0, "RPBE": 1.0}, "highest_filled_and_lowest_empty_level_from_the_upper_vacuum_eV": {"r²SCAN+rVV10": [-4.49, -3.83], "HSE06+rVV10": [-4.8, -3.67]}}, "top_of_the_path": {"height_A": -1.14, "nearest_neighbours_A": {"Se": [2.6, 2.82, 2.82], "W": [2.66, 3.07, 3.07, 3.67, 3.67]}, "guest_hirshfeld_moment_muB": 0.04, "guest_bader_charge_e": 0.63, "sheet_bonds_opened": ["Se–W from 2.50 to 5.26 Å"], "sheet_bonds_made": ["Se–W from 4.31 to 2.68 Å", "Se–W from 4.24 to 2.62 Å"], "largest_move_of_a_sheet_atom_A": 1.76, "cell_moment_muB": {"r²SCAN+rVV10": 1.0, "HSE06+rVV10": 1.0, "rev-vdW-DF2": 1.0, "RPBE": 1.0}, "highest_filled_and_lowest_empty_level_from_the_upper_vacuum_eV": {"r²SCAN+rVV10": [-4.76, -4.32], "HSE06+rVV10": [-5.05, -4.28]}, "energy_of_bending_the_sheet_alone_eV": 6.33}, "path": {"about": "From above to below, in r²SCAN+rVV10, without the finer mesh. Energies count from the landing from above, and the images' include the smearing's entropy.", "steps": [{"minimum_eV": 0.0, "height_A": 3.3, "nearest_neighbours_A": {"Se": [3.48, 3.48], "W": [3.71, 3.75, 3.75]}}, {"hop": "climbed", "top_eV": 8.5, "images_height_A": [3.3, 2.9, 2.02, 0.65, -1.14, -2.6, -3.97, -4.08, -4.21], "images_eV": [0.0, 2.85, 3.84, 6.78, 8.5, 6.87, 4.22, 3.23, 0.53], "images_cell_moment_muB": [1.0, 1.0, 1.0, 1.0, 1.0, 1.0, 1.0, 1.0, 1.0]}, {"minimum_eV": 0.53, "height_A": -4.21, "nearest_neighbours_A": {"Se": [3.19, 3.19, 3.21]}}], "crosses_this_far_from_the_axis_A": 0.9, "higher_paths_tops_eV": [9.41]}, "structures": {"about": "Cartesian positions in Å, from r²SCAN+rVV10, of the guest and of 24 of the sheet's atoms about its way.", "cell": [[14.846, 8.572, 0.0], [-14.846, 8.572, 0.0], [0.0, 0.0, 17.0]], "empty": ["W 3.27 -1.89 -0.04", "W 1.53 0.88 -0.10", "Se 3.18 0.00 1.62", "Se 3.28 0.02 -1.70", "W 4.92 0.96 0.00", "W -1.53 0.88 -0.10", "Se 0.00 0.00 -1.87", "Se -1.59 2.75 1.62", "Se -1.66 2.83 -1.70", "W 0.00 3.77 -0.04", "Se 1.59 2.75 1.62", "Se 1.66 2.83 -1.70", "W 3.29 3.78 0.00", "Se 4.93 2.85 1.68", "Se 4.95 2.86 -1.65", "W -3.27 -1.89 -0.04", "Se -1.59 -2.75 1.62", "Se -1.62 -2.85 -1.70", "W 1.63 -4.74 0.00", "W 0.00 -1.77 -0.10", "Se 1.59 -2.75 1.62", "Se 1.62 -2.85 -1.70", "Se -3.18 0.00 1.62", "Se -3.28 0.02 -1.70"], "landing_from_above": ["K 0.06 -0.03 3.16", "W 3.27 -1.89 -0.03", "W 1.55 0.97 -0.13", "Se 3.17 0.03 1.60", "Se 3.30 0.01 -1.70", "W 4.93 0.96 0.00", "W -1.50 0.86 -0.08", "Se 0.02 -0.01 -1.86", "Se -1.57 2.75 1.62", "Se -1.65 2.83 -1.68", "W 0.02 3.79 -0.04", "Se 1.60 2.79 1.63", "Se 1.67 2.88 -1.73", "W 3.29 3.80 0.00", "Se 4.93 2.85 1.67", "Se 4.96 2.86 -1.66", "W -3.28 -1.91 -0.04", "Se -1.62 -2.78 1.63", "Se -1.66 -2.89 -1.73", "W 1.63 -4.75 0.00", "W -0.07 -1.83 -0.13", "Se 1.56 -2.76 1.60", "Se 1.64 -2.86 -1.70", "Se -3.17 -0.02 1.63", "Se -3.27 0.02 -1.69"], "landing_from_below": ["K 1.78 0.99 -4.30", "W 3.26 -1.90 -0.04", "W 1.53 0.98 -0.14", "Se 3.15 0.03 1.58", "Se 3.31 0.00 -1.69", "W 4.93 0.96 0.00", "W -1.50 0.87 -0.08", "Se 0.00 -0.03 -1.86", "Se -1.57 2.75 1.62", "Se -1.66 2.83 -1.69", "W 0.00 3.80 -0.04", "Se 1.59 2.78 1.62", "Se 1.67 2.90 -1.72", "W 3.30 3.80 -0.01", "Se 4.93 2.85 1.67", "Se 4.96 2.86 -1.66", "W -3.27 -1.90 -0.04", "Se -1.60 -2.78 1.63", "Se -1.66 -2.89 -1.73", "W 1.63 -4.75 -0.01", "W -0.06 -1.84 -0.13", "Se 1.56 -2.76 1.60", "Se 1.64 -2.87 -1.71", "Se -3.16 -0.01 1.62", "Se -3.27 0.02 -1.68"], "top_of_the_path": ["K 1.04 0.60 -1.35", "W 3.36 -1.94 -0.09", "W 3.05 1.76 -0.06", "Se 3.40 -0.07 1.60", "Se 3.74 -0.08 -1.76", "W 5.35 0.71 0.05", "W -1.89 0.62 -0.42", "Se -0.95 -0.55 -2.57", "Se -1.51 2.48 1.39", "Se -1.62 2.78 -1.80", "W 0.00 3.88 -0.09", "Se 1.64 2.98 1.60", "Se 1.80 3.28 -1.76", "W 3.29 4.28 0.05", "Se 4.83 2.79 1.65", "Se 4.92 2.84 -1.55", "W -3.47 -2.00 -0.13", "Se -1.73 -2.77 1.52", "Se -1.96 -3.15 -1.85", "W 1.59 -4.64 -0.04", "W -0.41 -1.94 -0.42", "Se 1.39 -2.54 1.39", "Se 1.60 -2.79 -1.80", "Se -3.27 -0.12 1.52", "Se -3.71 -0.13 -1.85"]}, "run_times": ["relaxation with r²SCAN+rVV10 in our DFT code (3 atoms): 8 s on 8 vCPUs (AMD EPYC).", "starting structures, relaxed by the learned potential PET-MAD-S 1.6 (80 atoms): 46 s on 4 vCPUs (AMD EPYC).", "r²SCAN+rVV10 relaxations in our DFT code, with searches for lower electronic states, 21 runs (80 to 81 atoms): 137 to 275 s each on 16 vCPUs (AMD EPYC).", "a search for resting places and paths, by the learned potential PET-MAD-S 1.6 (81 atoms): 1,057 s on 8 vCPUs (AMD EPYC).", "r²SCAN+rVV10 climbing elastic band in our DFT code, with a search for lower electronic states at its top, 2 runs (81 atoms): 1,712 to 1,727 s each on 16 vCPUs (AMD EPYC).", "single points in our DFT code, with searches for lower electronic states, by r²SCAN+rVV10, rev-vdW-DF2, RPBE, 5 runs (1 to 81 atoms): 61 to 750 s each on 16 vCPUs (AMD EPYC).", "HSE06+rVV10 single point in our DFT code, started from r²SCAN+rVV10's, with searches for lower electronic states, 4 runs (1 to 81 atoms): 13 to 92 s each on one H200.", "single points in our DFT code, with searches for lower electronic states, by r²SCAN+rVV10 (80 atoms): 879 s on 16 vCPUs (Intel Xeon).", "HSE06+rVV10 single point in our DFT code, started from r²SCAN+rVV10's, with searches for lower electronic states (80 atoms): 42 s on one H100.", "r²SCAN+rVV10 relaxation of the solid metal in our DFT code (1 atoms): 17 s on 8 vCPUs (AMD EPYC)."]}